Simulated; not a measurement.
{"material": "amorphous SiO₂/largely crystalline HfO₂ with an oxide layer of 75% La and 25% Lu", "family": "dipole layers between amorphous silica and largely crystalline hafnia", "design": {"dopant": "Lu", "codopant": "La", "share": 75}, "added_cations_1e14_per_cm2": {"La": 5.44, "Lu": 1.81}, "method": "Learned potentials made this structure. NEP89 quenched the two films, and PET-MAD relaxed them, and then, with every mass set to 25 u, melted the middle of the stack at 5000 K, held it at 3200 K for 4.5 ps, cooled it to 1400 K in 9 ps and then to 100 K, and relaxed it. r²SCAN at 500 eV (PAW, Γ point, dipole correction) then relaxed it for up to 12 steps, towards 0.12 eV/Å. Atoms tagged 0 stayed where the potentials put them, and those tagged 2 moved as one body. The undoped stacks' and crystalline oxides' values were calculated beforehand in the DFT code, with the same PAW files. A threshold shift is the vacuum step of a blank, which is the same stack with a layer of HfO₂, less this stack's.", "check_against_measurements": "This method missed its check: for six elements, differences between mean shifts were 0.32 V off, where 0.25 was allowed and predicting no change gives 0.44. That supports a large change's direction, and not its size. The other quantities are unchecked. No measured shift was compared for Lu.", "limits": "There is no silicon channel, gate metal or fixed charge, and the layer was put at the interface by hand. The potentials have no explicit long-range electrostatics. PET-MAD's energies favour large dipoles more than r²SCAN's do, so it probably exaggerates differences between layers. The slab's free faces can set its gap. The melt's height is fixed by an assumed volume for each oxide, which the added thickness mostly repeats.", "note": "This is one small glass. Its step scatters from glass to glass by 0.6 to 1.2 V, depending on the layer, so only the mean of many is a prediction. A state's shares are as the DFT code divides it among the atoms, and another division would give other shares.", "zero_of_the_shifts": "The blank only adds HfO₂ to HfO₂, which should shift nothing, yet its vacuum step lies 0.26 ± 0.05 V from that of the stack with no layer, for an unknown cause. So the zero of these shifts is unsure by about that much, and those from the blank were mostly more negative than the measured ones.", "threshold_shift_of_all_cells_V": {"mean": -0.518, "standard_error": 0.065, "cells": 128, "mean_from_the_stack_with_no_layer": -0.254}, "r2SCAN": {"vacuum_step_hafnia_less_silica_eV": -0.89, "slab_gap_eV": 4.102, "highest_filled_state_shares": {"O": 0.95, "Si": 0.0, "Hf": 0.05, "La": 0.0, "Lu": 0.0}, "lowest_empty_state_shares": {"O": 0.47, "Si": 0.01, "Hf": 0.34, "La": 0.18, "Lu": 0.01}, "threshold_shift_V": -0.061, "largest_force_left_eV_per_angstrom": 0.063, "dopants": {"La": {"effective_coordination_number": 5.75, "oxygen_bond_angstrom": 2.437, "share_of_its_oxygens_on_Si": 0.55, "share_of_its_oxygens_on_Hf": 0.66}, "Lu": {"effective_coordination_number": 5.62, "oxygen_bond_angstrom": 2.232, "share_of_its_oxygens_on_Si": 0.7, "share_of_its_oxygens_on_Hf": 0.3}}, "Si_O_Si_bridges": 38, "oxygens_on_one_Si": 20, "O_O_bonds": 0}, "structure_from_the_learned_potentials": {"cell_angstrom": [10.5, 10.5, 29.0], "elements": "O O O O Si O O Si O O O Si O O Si O O Si O O O O O O O O O O Si O Si O Si O O Si O Si O O O O Si O Si O O Si O O Si Si Si O O Si O O O O O Si Si O Si Si O Si Si Si O O O O O O O O O O Hf Hf Hf Hf Hf O Hf O O Hf Hf O O O O O O O O Hf O O O Hf Hf O Hf O O Hf Hf O Hf O O Hf O O O O O O Hf O O Hf Hf Hf O O Hf Hf Hf O Hf O O O O O O O O O La O Lu La La O La La O O O O Lu O O O O La O O", "tags": "01000010101100001000110010110110011101110110101010101000111111100011011021212121222121112212122222112212122111122221211112211211211122221111122111111111111111111111", "positions_angstrom": [[1.927, 1.31, 7.512], [6.497, 9.606, 11.73], [3.949, 4.829, 5.741], [0.362, 1.265, 5.391], [1.901, 1.433, 5.879], [4.692, 8.739, 5.257], [8.222, 1.124, 17.555], [2.369, 4.428, 5.871], [0.68, 7.88, 12.68], [0.579, 6.617, 7.314], [0.852, 5.409, 13.818], [7.472, 9.388, 13.06], [9.398, 4.539, 7.092], [5.057, 4.369, 7.941], [8.849, 8.543, 5.936], [2.846, 0.21, 5.364], [9.11, 6.376, 12.242], [0.757, 1.27, 8.628], [10.086, 7.746, 5.215], [2.122, 8.178, 5.736], [7.382, 1.348, 10.912], [0.34, 3.795, 11.754], [7.41, 8.107, 5.304], [7.438, 3.297, 8.317], [6.703, 4.77, 17.193], [5.612, 6.641, 6.55], [4.91, 7.809, 9.287], [2.685, 7.328, 14.171], [5.364, 5.053, 6.51], [2.612, 4.051, 10.364], [5.182, 5.08, 16.699], [6.166, 9.104, 7.375], [8.04, 3.655, 6.84], [4.004, 3.042, 12.377], [0.272, 5.126, 9.442], [8.622, 8.375, 9.138], [9.86, 1.13, 7.824], [9.766, 7.767, 11.792], [3.267, 1.492, 10.319], [0.561, 2.612, 9.481], [2.357, 2.89, 5.317], [8.178, 9.908, 9.469], [5.964, 6.928, 10.218], [6.804, 4.389, 6.029], [3.762, 2.964, 10.775], [1.598, 4.3, 7.326], [2.892, 9.559, 11.537], [5.981, 8.136, 6.067], [5.282, 3.062, 10.147], [1.528, 5.65, 5.116], [2.254, 0.384, 10.955], [9.491, 1.085, 6.236], [6.122, 3.989, 9.086], [8.904, 10.156, 5.785], [3.611, 9.394, 7.563], [0.962, 7.053, 5.797], [0.269, 10.465, 14.391], [9.877, 8.008, 10.168], [7.416, 7.539, 9.788], [1.085, 0.165, 9.79], [6.352, 5.369, 9.855], [6.897, 10.434, 10.333], [7.658, 10.152, 17.125], [8.875, 8.168, 7.51], [4.966, 9.235, 8.454], [0.256, 5.11, 7.83], [5.448, 6.93, 11.731], [0.973, 3.933, 10.296], [3.306, 9.262, 5.963], [1.095, 6.971, 14.036], [5.514, 10.405, 9.45], [8.444, 2.309, 6.016], [2.491, 6.627, 23.822], [2.433, 10.446, 20.209], [2.487, 1.378, 23.825], [7.674, 0.381, 13.668], [5.989, 9.067, 23.881], [0.669, 1.027, 17.187], [4.236, 1.417, 21.871], [4.355, 9.513, 14.214], [9.489, 5.256, 22.35], [4.239, 2.67, 23.455], [0.74, 7.919, 23.452], [0.66, 4.578, 19.401], [7.738, 7.92, 23.452], [9.573, 0.562, 20.114], [0.782, 7.906, 19.912], [2.531, 5.247, 20.216], [7.738, 1.42, 21.87], [0.739, 2.669, 23.453], [0.867, 0.77, 19.249], [2.49, 9.068, 23.884], [7.965, 6.728, 18.366], [0.74, 4.141, 22.064], [0.735, 1.418, 21.869], [2.489, 3.819, 23.882], [9.488, 6.624, 23.823], [7.736, 6.669, 21.868], [1.528, 2.741, 18.942], [4.204, 9.706, 19.365], [5.987, 6.626, 23.822], [9.489, 3.815, 23.876], [2.92, 7.936, 19.585], [2.491, 0.006, 22.356], [0.292, 9.752, 16.198], [5.989, 1.377, 23.825], [5.989, 5.256, 22.351], [1.438, 3.545, 16.13], [5.329, 6.105, 15.41], [7.769, 4.682, 19.007], [2.804, 2.472, 17.078], [7.738, 9.393, 22.065], [5.989, 0.006, 22.355], [9.49, 9.064, 23.876], [5.99, 3.818, 23.879], [7.629, 1.022, 19.659], [4.237, 6.667, 21.865], [5.858, 0.198, 20.217], [0.748, 9.261, 18.391], [3.747, 0.813, 17.953], [6.138, 5.479, 20.159], [4.239, 4.14, 22.065], [4.238, 7.918, 23.452], [9.434, 8.249, 20.353], [10.284, 2.797, 14.03], [7.739, 2.67, 23.453], [7.554, 7.828, 19.901], [9.421, 4.604, 13.173], [4.239, 9.391, 22.066], [4.279, 3.74, 16.546], [4.261, 10.283, 16.105], [4.291, 6.392, 19.814], [9.49, 0.006, 22.353], [0.743, 9.392, 22.066], [2.489, 5.255, 22.352], [7.738, 4.142, 22.063], [5.498, 8.084, 19.878], [7.997, 3.268, 12.728], [7.218, 2.868, 19.394], [2.274, 9.414, 15.914], [9.443, 5.088, 20.305], [9.489, 1.374, 23.825], [0.738, 6.667, 21.868], [9.598, 4.169, 18.055], [6.205, 2.047, 12.714], [4.315, 5.927, 17.836], [2.244, 9.686, 13.581], [2.057, 3.238, 13.863], [9.63, 2.835, 16.261], [8.948, 9.075, 12.376], [2.523, 7.34, 16.971], [7.95, 6.802, 15.943], [0.802, 6.422, 18.571], [4.25, 8.82, 17.513], [8.791, 4.972, 15.027], [6.989, 8.185, 14.017], [4.926, 7.478, 13.66], [3.218, 1.472, 15.353], [1.583, 1.075, 12.313], [8.76, 9.237, 16.347], [6.266, 10.31, 16.341], [9.664, 1.218, 12.465], [7.505, 9.519, 18.644], [0.358, 7.573, 15.39]]}, "structure_after_r2SCAN": {"cell_angstrom": [10.5, 10.5, 29.0], "elements": "O O O O Si O O Si O O O Si O O Si O O Si O O O O O O O O O O Si O Si O Si O O Si O Si O O O O Si O Si O O Si O O Si Si Si O O Si O O O O O Si Si O Si Si O Si Si Si O O O O O O O O O O Hf Hf Hf Hf Hf O Hf O O Hf Hf O O O O O O O O Hf O O O Hf Hf O Hf O O Hf Hf O Hf O O Hf O O O O O O Hf O O Hf Hf Hf O O Hf Hf Hf O Hf O O O O O O O O O La O Lu La La O La La O O O O Lu O O O O La O O", "tags": "01000010101100001000110010110110011101110110101010101000111111100011011021212121222121112212122222112212122111122221211112211211211122221111122111111111111111111111", "positions_angstrom": [[1.927, 1.31, 7.512], [6.519, 9.694, 11.649], [3.949, 4.829, 5.741], [0.362, 1.265, 5.391], [1.901, 1.433, 5.879], [4.692, 8.739, 5.257], [8.284, 1.559, 17.303], [2.369, 4.428, 5.871], [0.744, 8.123, 12.543], [0.579, 6.617, 7.314], [0.906, 5.658, 13.631], [7.538, 9.621, 12.948], [9.398, 4.539, 7.092], [5.057, 4.369, 7.941], [8.849, 8.543, 5.936], [2.846, 0.21, 5.364], [9.148, 6.619, 12.152], [0.757, 1.27, 8.628], [10.086, 7.746, 5.215], [2.122, 8.178, 5.736], [7.377, 1.45, 10.802], [0.435, 3.888, 11.711], [7.41, 8.107, 5.304], [7.438, 3.297, 8.317], [6.794, 5.234, 16.998], [5.612, 6.641, 6.55], [4.939, 7.817, 9.286], [2.718, 7.588, 14.082], [5.364, 5.053, 6.51], [2.654, 4.089, 10.242], [5.259, 5.467, 16.517], [6.166, 9.104, 7.375], [8.04, 3.655, 6.84], [3.988, 3.039, 12.264], [0.268, 5.14, 9.43], [8.622, 8.453, 9.105], [9.86, 1.13, 7.824], [9.821, 7.992, 11.691], [3.282, 1.541, 10.123], [0.553, 2.602, 9.507], [2.357, 2.89, 5.317], [8.13, 9.976, 9.373], [6.021, 6.956, 10.197], [6.804, 4.389, 6.029], [3.775, 2.978, 10.662], [1.598, 4.3, 7.326], [3.006, 9.651, 11.444], [5.981, 8.136, 6.067], [5.318, 3.105, 10.128], [1.528, 5.65, 5.116], [2.321, 0.433, 10.83], [9.491, 1.085, 6.236], [6.15, 4.018, 9.066], [8.904, 10.156, 5.785], [3.611, 9.394, 7.563], [0.962, 7.053, 5.797], [0.297, 10.758, 14.208], [9.931, 8.166, 10.071], [7.465, 7.584, 9.788], [1.101, 0.143, 9.743], [6.406, 5.408, 9.799], [6.878, 10.534, 10.253], [7.685, 10.599, 16.883], [8.875, 8.168, 7.51], [4.966, 9.235, 8.454], [0.256, 5.11, 7.83], [5.528, 6.937, 11.712], [1.024, 3.959, 10.238], [3.306, 9.262, 5.963], [1.134, 7.212, 13.898], [5.483, 10.453, 9.397], [8.444, 2.309, 6.016], [2.504, 7.13, 23.576], [2.45, 10.918, 19.983], [2.5, 1.88, 23.578], [7.722, 0.628, 13.508], [6.002, 9.57, 23.634], [0.719, 1.451, 16.966], [4.249, 1.92, 21.624], [4.372, 9.832, 14.084], [9.502, 5.758, 22.104], [4.252, 3.173, 23.208], [0.753, 8.422, 23.206], [0.693, 5.033, 19.186], [7.751, 8.423, 23.206], [9.58, 1.055, 19.883], [0.798, 8.335, 19.674], [2.55, 5.739, 19.976], [7.751, 1.922, 21.623], [0.752, 3.172, 23.207], [0.881, 1.214, 19.038], [2.502, 9.57, 23.638], [7.997, 7.206, 18.173], [0.754, 4.644, 21.818], [0.748, 1.921, 21.622], [2.502, 4.321, 23.636], [9.501, 7.127, 23.576], [7.749, 7.172, 21.621], [1.534, 3.182, 18.734], [4.226, 10.152, 19.16], [6.0, 7.129, 23.576], [9.502, 4.318, 23.629], [2.934, 8.4, 19.344], [2.504, 0.508, 22.109], [0.316, 10.172, 16.05], [6.002, 1.88, 23.578], [6.002, 5.759, 22.105], [1.554, 3.985, 15.974], [5.342, 6.419, 15.191], [7.803, 5.163, 18.834], [2.886, 2.892, 16.929], [7.752, 9.895, 21.818], [6.002, 0.509, 22.108], [9.502, 9.567, 23.629], [6.002, 4.32, 23.633], [7.639, 1.494, 19.415], [4.25, 7.17, 21.619], [5.875, 0.681, 19.984], [0.749, 9.718, 18.196], [3.786, 1.21, 17.776], [6.149, 5.936, 19.934], [4.252, 4.643, 21.819], [4.252, 8.421, 23.206], [9.465, 8.756, 20.135], [10.287, 3.034, 13.94], [7.752, 3.173, 23.207], [7.588, 8.342, 19.672], [9.47, 4.83, 13.018], [4.252, 9.893, 21.819], [4.422, 4.084, 16.422], [4.294, 10.674, 15.924], [4.327, 6.868, 19.581], [9.504, 0.508, 22.106], [0.756, 9.895, 21.82], [2.502, 5.758, 22.106], [7.751, 4.645, 21.817], [5.528, 8.55, 19.674], [8.096, 3.509, 12.467], [7.244, 3.33, 19.103], [2.283, 9.784, 15.751], [9.483, 5.594, 20.079], [9.502, 1.876, 23.579], [0.751, 7.169, 21.622], [9.629, 4.688, 17.856], [6.27, 2.316, 12.606], [4.373, 6.326, 17.625], [2.254, 9.908, 13.458], [2.072, 3.452, 13.719], [9.68, 3.259, 16.143], [9.009, 9.307, 12.257], [2.571, 7.71, 16.748], [8.13, 7.151, 15.763], [0.835, 6.868, 18.323], [4.327, 9.22, 17.313], [8.814, 5.23, 14.834], [7.048, 8.457, 13.943], [4.973, 7.787, 13.525], [3.256, 1.869, 15.214], [1.653, 1.192, 12.143], [8.786, 9.642, 16.153], [6.296, 10.813, 16.105], [9.725, 1.456, 12.307], [7.497, 10.002, 18.408], [0.363, 7.837, 15.22]]}, "run_times": ["melt and quench of 2 cells with the learned potential PET-MAD, 64 runs (164 atoms): 2,238 to 6,788 s each on 4 vCPUs (AMD EPYC, Intel Xeon).", "r²SCAN relaxation, 128 runs (164 atoms): 142 to 1,430 s each on 16 vCPUs (AMD EPYC, Intel Xeon).", "HSE06 single point, 4 runs (164 atoms): 454 to 847 s each on 16 vCPUs (AMD EPYC, Intel Xeon)."]}